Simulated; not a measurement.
{"formula": "SrCa15", "space_group": "P4/mmm", "property": "surface energy and work function", "of": {"face": "(1 0 0)", "terminations": ["SrCa7, with 8 Ca at 2.80 Å beneath it as cut", "8 Ca, with SrCa7 at 2.80 Å beneath it as cut"]}, "method": {"name": "r²SCAN on a slab", "program": "dft", "known_error": "In our r²SCAN tests, work functions were 0.2 eV too low on average and up to 0.7 (37 faces of 16 crystals), and five elements' mean surface energies within 21% of measurement; compounds' are untested."}, "notes": ["The surface stress is rough: in our test on one face of a metal, it went from 0.8 to 1.9 N/m with the mesh and the thickness.", "The cut breaks 22.3 Ca–Ca (3.93 to 4.04 Å) and 3.2 Sr–Ca (3.96 to 4.04 Å) bonds per nm², for the two new faces together.", "The slab's two sides differ, so its energy and stress are their means, and any pair of numbers is in the order of the terminations.", "The slab is bare and stoichiometric. A learned potential (PET-OMat) chose its cut and starting positions, from which r²SCAN relaxed it, with its middle held. A reconstruction may have been missed, and no other thickness was tried."], "values": {"mean_surface_energy_J_per_m2": 0.48, "work_function_eV": [2.74, 2.77], "mean_tensile_surface_stress_averaged_over_directions_N_per_m": 0.3, "outer_atoms_move_out_from_slab_middle_A": [{"Sr": 0.11, "Ca": -0.11}, {"Ca": -0.08}]}, "structure": {"cell": {"a": 5.606, "c": 22.376}, "sites": [["Sr", "1a", 0, 0, 0], ["Ca", "1b", 0, 0, 0.5], ["Ca", "1c", 0.5, 0.5, 0], ["Ca", "1d", 0.5, 0.5, 0.5], ["Ca", "2g", 0, 0, 0.2532], ["Ca", "2h", 0.5, 0.5, 0.2537], ["Ca", "4i", 0, 0.5, 0.13], ["Ca", "4i", 0, 0.5, 0.3767]], "relaxed_in": "r²SCAN", "starting_structure": "a guess, made by putting other elements into another crystal's structure, and relaxing or resizing it with learned potentials", "slab": {"atoms": 32, "thickness_A": 11.2, "surface_cell": {"a": 5.61, "b": 22.38, "gamma": 90.0}}}, "ground_state": {"method": "r²SCAN", "program": "dft", "energy_above_hull_meV_per_atom": 5, "magnetic_order": "none"}, "run_times": {"this_property": ["The learned potential PET-OMat, first guess at the structure, which DFT may not use (16 atoms): 7 s on 4 vCPUs (Intel Xeon).", "The learned potential PET-OMat, screening and relaxations of candidate slabs, 3 runs (at most 112 atoms): from 24 s (1 face) to 4.3 min (15 faces) on 16 vCPUs (AMD EPYC), summing to 5.3 min.", "r²SCAN relaxation in a fixed cell, 4 runs (cell with vacuum): from 31 s (16 atoms, 49 k-points, 4 steps) to 3.7 min (64 atoms, 10 k-points, 3 steps) on 16 vCPUs (Intel Xeon), summing to 7.1 min.", "r²SCAN single point, 7 runs: from 38 s (16 atoms, 300 k-points) to 3.8 min (64 atoms, 14 k-points, cell with vacuum) on 16 vCPUs (Intel Xeon), summing to 9.8 min.", "Together these used 5.9 vCPU-hours.", "These runs were for 4 cuts of its faces together."]}}